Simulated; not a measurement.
{"formula": "Pt6AuB3", "space_group": "P1", "property": "optical response and colour of a metal", "method": {"name": "r²SCAN", "program": "dft", "known_error": "In our tests on 21 metals, its reflectance near 633 nm missed the measured one by 4 percentage points in the median, but by 19 to 28 in copper, TiN and AuAl₂, and in an earlier test by 38 in VN."}, "notes": ["The spectrum is that of independent particles, without local fields or spin–orbit coupling. The free electrons' damping isn't calculated, but taken as 0.1 eV. The transitions between bands are smeared by 0.1 eV, and their lifetimes, which would smooth peaks and dips, are left out.", "A reflectance is a flat surface's at normal incidence, and the colour is that of its mirror reflection in daylight. They and ε are means over polarisations. The film is free-standing and has that mean ε, and the sunlight is AM1.5G. The sphere is far smaller than the wavelength, and a value for a range is a mean over photon energy.", "The lowest plasmon is taken as the first energy at which ε₁ rises through zero with an ε₂ under 2, or under 5 if that zero is sharp. The strongest peak of energy loss can lie far higher. Over 8 eV ε₁ often grazes zero, so the plasmon can be many eV wide, and another zero could have counted. Its energy hasn't been tested against measurement."], "values": {"unscreened_plasma_energy_of_free_electrons_eV": 3.6, "least_unscreened_plasma_energy_over_polarisations_eV": 3.46, "polarisation_of_plasmon_and_onset": "none, as they are those of the mean ε", "lowest_plasmon_eV": 21.43, "interband_onset_eV": null, "reflectance_percent": {"450 nm": 50, "550 nm": 53, "633 nm": 56, "650 nm": 56}, "permittivity_at_633_nm": {"ε1": -1.2, "ε2": 21}, "interband_ε2": {"0.5 eV": 108, "0.75 eV": 59, "1 eV": 41, "1.25 eV": 31, "1.5 eV": 25, "2 eV": 20, "3 eV": 14, "5 eV": 9.2}, "plasmonic_quality_−ε1/ε2_at_633_nm": 0.06, "colour_CIELAB": {"L*": 78, "a*": 1, "b*": 3, "C*": 3}, "sunlight_absorbed_by_an_opaque_piece_percent": 40, "daylight_through_a_10_nm_film_percent": 24, "width_of_hyperbolic_range_eV": 0.0, "absorption_of_a_small_sphere_in_water_um2_per_um3": {"400 to 700 nm": 15, "700 to 1350 nm": 5.0}, "mean_interband_ε2_from_800_to_2500_nm": 47}, "structure": {"cell": {"a": 5.578, "b": 5.623, "c": 5.608, "alpha": 65.4, "beta": 60.45, "gamma": 85.13}, "sites": [["Pt", "1a", 0, 0, 0], ["Pt", "1a", 0.0196, 0.0861, 0.4556], ["Pt", "1a", 0.0408, 0.5185, 0.5806], ["Pt", "1a", 0.3961, 0.4545, 0.8413], ["Pt", "1a", 0.4998, 0.992, 0.5016], ["Pt", "1a", 0.7465, 0.4932, 0.201], ["Au", "1a", 0.497, 0.9361, 0.0166], ["B", "1a", 0.1085, 0.7413, 0.7768], ["B", "1a", 0.3604, 0.3828, 0.2594], ["B", "1a", 0.7638, 0.6979, 0.4427]], "relaxed_in": "r²SCAN", "starting_structure": "a calculated one from the Alexandria database"}, "ground_state": {"method": "r²SCAN", "program": "dft", "energy_above_hull_meV_per_atom": 94, "magnetic_order": "none"}, "notes_on_the_results": {"notes": ["The free electrons' plasma energy is 3.60 eV (3.8 at 18° from c, 3.5 at 49° from b and 3.5 at 43° from b). The mean ε₁ first rises through zero at 3.75 eV, but with an ε₂ of 11 that is too damped to count as a plasmon. The lowest zero that is sharp, or has little loss, is the plasmon at 21.43 eV.", "The mean ε₂ of the transitions between bands is already over 1 at 0.3 eV, the lowest energy that is looked at, so no onset is given. A clear window, in which it stays under 1 just above the plasmon, is looked for only where the plasmon lies under 5 eV.", "At 633 nm, by axis, ε is −3.9 + 20i at 19° from c, −2.7 + 22i at 33° from a and 3.0 + 20i at 16° from b. Depending on the polarisation, the reflectance runs from 51 to 59%, a contrast of 7 points by the unrounded values.", "The absorption of a small sphere of it in water has no strong, clear peak between 0.5 and 5 eV, but rises to 51 μm² per μm³ by 5 eV. The sphere's plasmon needs ε₁ near −3.5 and a small ε₂.", "From 1.42 eV to 4.13 eV, ε₁ is negative for one polarisation and positive for another, and that is the widest of several such stretches. But to count as hyperbolic it has to be larger in size than ε₂ in both, and no such range is 0.05 eV wide. Within that stretch it comes nearest at 2.04 eV, where ε is −4.0 + 20i at 22° from c and 3.2 + 20i at 17° from b."]}, "run_times": {"this_property": ["r²SCAN single point with independent-particle optics (10 atoms, 448 k-points, 143 bands, k·p interpolation between the k-points): 98 s on 16 vCPUs (AMD EPYC)."]}}